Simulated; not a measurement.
{"formula": "Li2MnGeCl6", "space_group": "R3", "property": "magnetic ground state among collinear orders", "method": {"name": "r²SCAN+U (U = 1.7 eV on Mn)", "program": "dft", "known_error": "On oxides and halides with a U in our tests, it told rightly whether a magnet has a net moment or is an antiferromagnet in 158 of 184, missed measured ordered moments by 0.3 μB on average, and gave an order to 10 of 11 that really have none. Its competing phases and elements may have used any of our builds. Put on one zero, their energies agreed within 0.13 meV per atom in nine of ten, but about one magnetic run in fifty ended in another state."}, "notes": ["The moments are spins alone, and a site's is that within a sphere whose radius is about 0.4 of its atom's shortest bond.", "In our tests on five chlorides and bromides, the gap in r²SCAN with a U was up to 1.5 eV too narrow."], "caution": "Some of these results are doubtful; see the notes after them.", "structure": {"cell": {"a": 6.452, "c": 17.791}, "sites": [["Li", "3a", 0, 0, 0], ["Li", "3a", 0, 0, 0.4974], ["Mn", "3a", 0, 0, 0.6919], ["Ge", "3a", 0, 0, 0.1932], ["Cl", "9b", 0.0136, 0.6994, 0.5986], ["Cl", "9b", 0.012, 0.3452, 0.7618]], "relaxed_in": "r²SCAN+U (U = 1.7 eV on Mn)", "starting_structure": "a calculated one from the Alexandria database"}, "values": {"magnetic_order": "antiferromagnetic", "kind_of_order_is_decided_in_this_method": true, "net_moment_μB_per_formula_unit": 0.0, "site_moments_μB": {"Mn": [4.49, -4.49]}, "list_of_orders": [{"order": "the ground state's order (spins opposed in 2/3 of the Mn–Mn pairs at 6.45 Å and 1/3 at 7.00 Å)", "energy_meV_per_magnetic_atom": -1.4}, {"order": "spins opposed in none of the Mn–Mn pairs at 6.45 Å and all at 7.00 Å", "energy_meV_per_magnetic_atom": -1.1}, {"order": "spins opposed in 2/3 of the Mn–Mn pairs at 6.45 Å and 2/3 at 7.00 Å", "energy_meV_per_magnetic_atom": -0.4}, {"order": "parallel spins", "energy_meV_per_magnetic_atom": 0}]}, "ground_state": {"method": "r²SCAN+U", "program": "dft", "energy_above_hull_meV_per_atom": 48}, "notes_on_the_results": {"notes": ["By their coarse meshes of k-points, the list's energies can be several meV off.", "Spins are opposed in 2/3 of the Mn–Mn pairs at 6.45 Å and in 1/3 at 7.00 Å. The spins form alternating (101) layers, 5.3 Å apart. With its spins parallel, the net moment is 5.00 μB per formula unit, which counts the spin outside the spheres too.", "This is the lowest state found from four collinear starts. The list's distances and energies, per Mn, are from rougher runs with fewer k-points, on the structure relaxed from parallel spins. With the full k-points, and relaxed only where that promised a gain, this state lies 1.4 meV per Mn below parallel spins. Relaxing this order promised next to no gain, so its structure is the one to which the parallel start relaxed."]}}